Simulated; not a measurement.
{"formula": "SnO2", "space_group": "P4_2/mnm", "property": "the electronic and static permittivities, Born charges and optical vibrations at Γ", "method": {"name": "the dielectric response, starting from the crystal as relaxed in PBEsol", "program": "our DFT code", "run_in": "PBEsol", "as_run": ["Our DFT code calculated the response to a field and the vibrations at Γ by perturbation theory in PBEsol, for the relaxed crystal."], "by_quantity": ["birefringence: PBEsol, of the electrons alone, at long wavelengths; in size", "refractive index: PBEsol, of the electrons alone, at long wavelengths"], "in_general": "Perturbation theory gives the electronic permittivity and, except in most magnets, the Born charges. Where it can't take the ground state's functional, another stands in. Harmonic vibrations give the ions' part. Against measurements, r²SCAN's electronic permittivity was typically 5% off (HSE06's 2%), at worst 31% high or 66% low, and the top frequency 3%. Across 120 crystals, r²SCAN's static permittivity was typically 4% off below 20, and 21% above. Our DFT code gives the electrons' response and force constants. A repeat uses VASP. Our own scripts take slopes where runs give only forces or Berry phases, impose symmetry and sum rules, find the modes, and apply Gonze and Lee's formulas.", "caveats": ["In our tests r²SCAN's ε∞ was 7% above measurement in GaAs, but 29% in Cu₂O, whose band edge has d states."]}, "notes": ["Our DFT code calculated the response to a field and the vibrations at Γ by perturbation theory in PBEsol, for the relaxed crystal."], "caution": "Some of these results are doubtful; see the notes after them.", "values": {"electronic_permittivity": 4.7, "static_permittivity": 12.5, "refractive_index": 2.167, "birefringence": 0.07, "lowest_optical_vibration_at_Γ_in_cm⁻¹": 103, "highest_vibration_at_Γ_without_the_longitudinal_shift_in_cm⁻¹": 733, "highest_vibration_at_Γ_with_the_longitudinal_shift_in_cm⁻¹": 733}, "structure": {"cell": {"a": 4.769, "c": 3.212}, "sites": [["Sn", "2a", 0, 0, 0], ["O", "4f", 0.3063, 0.3063, 0]], "relaxed_in": "PBEsol", "starting_structure": "a measured one from the Crystallography Open Database"}, "notes_on_the_results": {"notes": ["Electronic permittivity ε∞, with the ions held: 4.60 in the plane of a and b and 4.90 along c, with a mean of 4.70. Well below the gap and above the vibrations, the mean gives a refractive index of 2.167, and the birefringence is 0.070, with the higher index for a field along c. In PBEsol, whose gaps are usually too narrow, the least direct gap is only 0.92 eV, so the index and the figures that follow from it may be too large. In our tests r²SCAN's ε∞ was 7% above measurement in GaAs, but 29% in Cu₂O, whose band edge has d states.", "Born charges in e, as means over directions: Sn +4.28 (principal values +3.64, +4.55 and +4.63), O −2.14 (principal values −2.83, −2.27 and −1.31).", "Static permittivity, with the ions free and the cell held: 13.5 in the plane of a and b and 10.4 along c, with a mean of 12.5. Of the 7.77 that the ions add to the mean, 3.97 comes from the vibration at 220 cm⁻¹ (kinetic energy 80% O and 20% Sn), 1.84 from that at 448 cm⁻¹ (79% O and 21% Sn) and 1.32 from that at 576 cm⁻¹ (92% O). The polar vibrations' mean frequency, weighted by what each adds and taken over inverse squares, is 273 cm⁻¹.", "Optical vibrations at Γ, without the longitudinal shift, in cm⁻¹: 103, 143, 220* (×2), 271* (×2), 341, 448*, 454 (×2), 545, 576* (×2), 608, 733. Those marked * are infrared-active. The lowest one's kinetic energy is 100% O, and the highest one's 100% O. With the field that a long polar wave brings, the polar vibrations reach 710 cm⁻¹ at most, so the highest frequency is still the 733 of one that isn't polar."], "on_the_method": {"caveats": ["In PBEsol, whose gaps are usually too narrow, the least direct gap is only 0.92 eV, so the index and the figures that follow from it may be too large."]}}, "run_times": {"this_calculation": ["Our DFT code, PBEsol DFPT Γ-point phonons, permittivity and Born charges with their ground state (6 atoms, 300 k-points, 1,200-point k-mesh for the field's response in a reduced basis): 75 s on 4 vCPUs (Intel Xeon)."]}}